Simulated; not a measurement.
{"formula": "La2CuFeO6", "space_group": "C2/m", "property": "dielectric response", "method": {"name": "r²SCAN+U (U = 2.5 eV on Fe) finite displacements for the vibrations and the Born charges, by forces and Berry phases, and HSE06 perturbation theory for the electronic permittivity, at 0 K, in its magnetic order", "program": "dft", "known_error": "In our tests of this method on magnetic insulators in which HSE06 gave a value, most of them with a U, the electronic permittivity was typically 5% from the measured one (12 crystals, whose mean errors reached 10%), and the static one typically 7% (15, many measured at room temperature, whose mean errors reached 21%)."}, "notes": ["Perturbation theory here doesn't take r²SCAN with spin, so the electronic permittivity is HSE06's, on the same structure.", "The indices and the reflectance, at normal incidence, hold well below the gap and above the vibrations, and the polarisability is by Clausius and Mossotti's relation. A single permittivity is a mean over directions, and the single index and the reflectance follow from the mean electronic permittivity. The principal indices are listed lowest first, and the birefringence is their spread.", "Tensors have x along a and y in the plane of a and b, and a Born tensor is that of the atom at its site's listed position, with a row for each direction of the field. An element's sites are numbered in the structure's order.", "The listed frequencies are harmonic, at Γ and transverse, with each degenerate set given once. Stability away from Γ wasn't calculated.", "The remaining notes are on the crystal's structure and ground state.", "r²SCAN+U can choose the wrong magnetic order, or give one to a crystal that really has none."], "caution": "Some of these results are doubtful; see the notes after them.", "values": {"static_permittivity": 30.3, "electronic_permittivity": 8.19, "ionic_permittivity": 22.1, "refractive_index": 2.86, "principal_refractive_indices": [2.816, 2.855, 2.915], "birefringence": 0.098, "reflectance_below_the_gap": 0.232, "electronic_polarisability_Å3_per_formula_unit": 19.9, "static_permittivity_tensor": [[28.6, 0, 0.5], [0, 34.7, 0], [0.5, 0, 27.5]], "electronic_permittivity_tensor": [[8.2, 0, -0.28], [0, 8.15, 0], [-0.28, 0, 8.22]], "born_charges_e": [{"site": "La", "mean": 4.32, "tensor": [[4.29, 0, 0.01], [0, 4.21, 0], [-0.55, 0, 4.45]]}, {"site": "Cu", "mean": 2.62, "tensor": [[2.76, 0, 0.59], [0, 2.52, 0], [-0.72, 0, 2.57]]}, {"site": "Fe", "mean": 4.77, "tensor": [[4.79, 0, 0.06], [0, 4.6, 0], [-0.12, 0, 4.91]]}, {"site": "O1", "mean": -2.7, "tensor": [[-3.0, 0, -0.84], [0, -2.01, 0], [-0.13, 0, -3.08]]}, {"site": "O2", "mean": -2.65, "tensor": [[-2.53, -0.32, 0.25], [-0.66, -2.88, 0.35], [0.55, 0.57, -2.55]]}], "infrared_active_frequencies_cm-1": [132, 153, 171, 235, 267, 298, 302, 311, 312, 321, 332, 368, 545, 547, 579], "permittivity_that_each_adds": [6.11, 3.66, 2.68, 0.0, 0.03, 1.59, 0.4, 0.06, 2.13, 1.2, 2.35, 0.59, 0.43, 0.53, 0.32], "other_optical_frequencies_cm-1": [72, 89, 135, 143, 150, 264, 378, 397, 421, 445, 446, 620], "highest_polar_longitudinal_frequency_cm-1": 642}, "structure": {"cell": {"a": 9.537, "b": 5.476, "c": 5.555, "beta": 125.58}, "sites": [["La", "4i", 0.2506, 0, 0.7562], ["Cu", "2a", 0, 0, 0], ["Fe", "2d", 0, 0.5, 0.5], ["O", "4i", 0.251, 0, 0.3234], ["O", "8j", 0.0394, 0.2506, 0.7882]], "relaxed_in": "r²SCAN+U (U = 2.5 eV on Fe)", "starting_structure": "a calculated one from the Alexandria database"}, "ground_state": {"method": "r²SCAN+U", "program": "dft", "energy_above_hull_meV_per_atom": 0, "magnetic_order": "ferrimagnetic"}, "notes_on_the_results": {"notes": ["Of the 22.1 that the ions add to the mean permittivity, 6.11 comes from the vibration at 132 cm⁻¹ (kinetic energy 41% La, 37% O and 14% Cu), 3.66 from that at 153 cm⁻¹ (43% La, 27% O, 19% Cu and 11% Fe) and 2.68 from that at 171 cm⁻¹ (43% La, 22% Cu, 21% O and 13% Fe). The polar vibrations' mean frequency, weighted by what each adds and taken over inverse squares, is 179 cm⁻¹.", "The lowest optical vibration's kinetic energy is 100% O, and the highest one's 100% O.", "Where the gap without exact exchange is narrow or closed, as it is here, HSE06's electronic permittivity can be far off.", "The structure's symmetry forbids piezoelectricity.", "A comparison in PBEsol, with a U of 7 eV on Cu and 3.5 eV on Fe, on the crystal relaxed again, gave no result. In PBEsol+U the crystal has no gap, so it screens a steady field completely. That relaxation, and any run in PBEsol with phonons or Berry phases, count in this record's times, but not in its values.", "The remaining notes are on the crystal's structure and ground state.", "The crystal has moments on Cu, which has no U, and in our tests on such compounds the gap in r²SCAN+U was typically a third of HSE06's."]}, "run_times": {"this_property": ["r²SCAN+U finite-difference Γ-point phonons with their ground state (10 atoms, 192 k-points, spin-polarised): 3.4 min on 16 vCPUs (Intel Xeon).", "r²SCAN+U single point with Berry-phase polarisation, 19 runs (10 atoms, 7×7×7 k-mesh, spin-polarised): 9 to 90 s each on 16 vCPUs, summing to 7.4 min.", "HSE06 single point (10 atoms, 4×4×4 k-mesh, spin-polarised): 30 s on 16 vCPUs (Intel Xeon).", "HSE06 DFPT permittivity and Born charges with their ground state (10 atoms, 4×4×4 k-mesh, further k-points of its own for the field's response, spin-polarised): 9.2 min on 16 vCPUs (AMD EPYC).", "PBEsol+U single point, 12 runs (10 atoms, spin-polarised): from 5 s to 17 s (both of those: 72 k-points) on 4 vCPUs, summing to 1.7 min.", "PBEsol+U single point (10 atoms, 9×9×9 k-mesh, spin-polarised): 12 s on 16 vCPUs (AMD EPYC).", "PBEsol+U search for the lowest filling of the orbitals, 2 runs (10 atoms, 3×3×3 k-mesh, spin-polarised, light settings): 6 s each on 4 vCPUs.", "PBEsol+U relaxation, 2 runs (10 atoms, spin-polarised): 14 s (144 k-points, 14 steps) and 20 s (7×7×7 k-mesh, 5 steps) on 16 vCPUs (AMD EPYC).", "PBEsol+U single point with band energies, 4 runs (10 atoms, 9×9×9 k-mesh, spin-polarised): from 9 s (bands at 23 k-points) to 43 s (bands at 476 k-points) on 16 vCPUs, summing to 96 s.", "Together these used 6.2 vCPU-hours."]}}